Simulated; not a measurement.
{"formula": "Ca2CoNb2O8", "space_group": "C2/c", "property": "Bader charges", "method": {"name": "r²SCAN+U (U = 2.3 eV on Co), with Bader's analysis of the density", "program": "our DFT code", "known_error": "In our tests on over 100 crystals, our DFT code's and VASP's mean charges of an element differed by 0.01 e in the median, and by about 0.3 e at most, in perchlorates, where our DFT code's match a calculation with all the electrons."}, "notes": ["Sites are numbered by element in the order of the structure's list, and are given only where an element's atoms differ by 0.05 e or more.", "A Bader charge is not an oxidation state: in a salt it's usually smaller, and in an alloy it also counts how the atoms share the space.", "Our own script averages the atoms' charges, and gives any maximum of the density on a bond between two like atoms of a non-metal or metalloid to those atoms.", "The remaining notes are on the crystal's structure and ground state.", "In our tests on oxides, the gap in r²SCAN with a U missed measured ones by 0.5 eV on average, and was about as often too wide as too narrow.", "r²SCAN+U can choose the wrong magnetic order, or give one to a crystal that really has none."], "caution": "The crystal's structure or ground state is in some doubt; see the notes after the results.", "values": {"mean_charges_e": {"Ca": 1.58, "Co": 1.47, "Nb": 2.8, "O": -1.28}, "charges_of_unlike_sites_e": {"O1": -1.2, "O2": -1.27, "O3": -1.35, "O4": -1.29}, "mean_basin_volumes_Å3": {"Ca": 11.3, "Co": 9.8, "Nb": 9.6, "O": 13.4}}, "structure": {"cell": {"a": 18.774, "b": 6.208, "c": 5.448, "beta": 91.2}, "sites": [["Ca", "8f", 0.2082, 0.1914, 0.244], ["Co", "4e", 0, 0.1366, 0.25], ["Nb", "8f", 0.1101, 0.3436, 0.7612], ["O", "8f", 0.0557, 0.1449, 0.5868], ["O", "8f", 0.0694, 0.372, 0.0966], ["O", "8f", 0.1826, 0.4437, 0.518], ["O", "8f", 0.1827, 0.1442, 0.8466]], "relaxed_in": "r²SCAN+U (U = 2.3 eV on Co)", "starting_structure": "a calculated one from the Materials Project"}, "ground_state": {"method": "r²SCAN+U", "program": "our DFT code", "energy_above_hull_meV_per_atom": 99, "magnetic_order": "ferromagnetic", "kind_of_order_is_decided_in_this_method": false}, "notes_on_the_results": {"notes": ["The remaining notes are on the crystal's structure and ground state.", "The magnetic order is undecided, since the lowest states are too close to rank with confidence."]}, "run_times": {"this_property": ["Our DFT code, r²SCAN+U single point with Bader charges (26 atoms, 120 k-points, spin-polarised): 43 s on 16 vCPUs (AMD EPYC)."]}}